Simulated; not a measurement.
{"formula": "MgGaAlTe2Se2", "space_group": "C2", "property": "large polarons", "method": {"name": "r²SCAN+rVV10, by Fröhlich's model and Feynman's solution of it, from the band masses, the Born charges and the vibrations at Γ, with the response to a field in r²SCAN", "program": "dft", "known_error": "In our tests on six simple semiconductors and halides, the electrons' coupling lay within 20% of the value that follows from measurements in five (listed by Devreese, arXiv:cond-mat/0004497) and was half of it in CuCl (whose measured phonon we took from memory), and holes, edges of d or f bands and compounds of Pb, Bi or Po weren't tested."}, "notes": ["Spin–orbit coupling is left out. Where an edge is made of the levels of Te or Se, other than s levels, it can change that carrier's mass severalfold, and the other values change with the mass.", "Masses are in electron masses, at the polar phonons' energy from each band edge, and α is the Fröhlich coupling. The model leaves out short-range forces, which can trap a carrier whatever its α.", "Here k is in the reciprocal vectors of the cell that is given.", "The remaining notes are on the crystal's structure and ground state.", "The gap in r²SCAN+rVV10 is typically 20 to 30% too narrow, by our tests.", "With spin–orbit coupling a gap in r²SCAN+rVV10 is usually too narrow, so it needn't be nearer the real one than the gap without."], "structure": {"cell": {"a": 8.348, "b": 11.104, "c": 5.912, "beta": 133.16}, "sites": [["Mg", "2a", 0, 0, 0], ["Ga", "2a", 0, 0.4888, 0], ["Al", "2b", 0, 0.7265, 0.5], ["Te", "4c", 0.2255, 0.3485, 0.4847], ["Se", "4c", 0.2275, 0.6212, 0.9876]], "relaxed_in": "r²SCAN+rVV10", "starting_structure": "a calculated one from the Open Quantum Materials Database"}, "values": {"electron_frohlich_coupling": 0.549, "electron_polaron_binding_meV": 18, "electron_polaron_mass_m_e": 0.35, "hole_frohlich_coupling": 0.86, "hole_polaron_binding_meV": 28, "hole_polaron_mass_m_e": 0.66, "mean_longitudinal_polar_phonon_meV": 33}, "ground_state": {"method": "r²SCAN+rVV10", "program": "dft", "energy_above_hull_meV_per_atom": 45, "magnetic_order": "none"}, "notes_on_the_results": {"notes": ["ε∞ is 6.30 and ε₀ is 8.94, and 1/ε∞ − 1/ε₀, as a mean over directions, is 0.0468. The longitudinal polar modes that screen most lie between 16 and 46 meV.", "Electrons, at the zone-boundary point k = (1, 0, −0.5): the conductivity mass is 0.32, and α uses ⟨√m⟩² = 0.31. Summed over the polar modes, α is 0.55, and with a mean phonon of 33 meV the length √(ħ/2mω) is 19.3 Å. The polaron is bound by 18.0 meV, and its mass is 0.35. Another valley at the zone-boundary point k = (0, 1, 0), 0.05 eV further from the gap, is left out.", "Holes, at Γ: the conductivity mass is 0.52, and α uses ⟨√m⟩² = 0.74. Summed over the polar modes, α is 0.86, and with a mean phonon of 32 meV the length √(ħ/2mω) is 12.7 Å. The polaron is bound by 27.9 meV, and its mass is 0.66. With the band's anisotropy, the coupling adds to the polaron's mass, to first order, as α = 1.36 would in a round band. By direction and band, the masses run from about 0.16 to 10 or more, so one mass stands for them only roughly.", "Each band within 0.12 eV of an edge is calculated out to 0.4 Å⁻¹ from it, and interpolated smoothly between the calculated directions. The conductivity mass is from the carriers' mean squared speed in those bands, by Boltzmann's weights. Their kT is set to two fifths of the phonons' energy, so that a parabolic band's current would be carried at that energy.", "For the coupling and the range of masses, a band is taken as a parabola in each direction, which understates α and the polaron's mass where it flattens further out. Where it doesn't reach the phonons' energy, the parabola is fitted where it comes nearest to that, and is rough. In the coupling, a split-off band counts by its Boltzmann factor at 300 K, or is left out if it's over 0.04 eV away and flat in some direction. A polaron's mass is the conductivity mass times the factor that Feynman's whole solution gives for the ellipsoid that best fits its band."]}, "run_times": {"this_property": ["r²SCAN+rVV10 finite-difference Γ-point phonons with their ground state (7 atoms, 75 k-points): 87 s on 16 vCPUs (Intel Xeon).", "r²SCAN DFPT permittivity and Born charges with their ground state (7 atoms, 75 k-points, further k-points of its own for the field's response): 53 s on 16 vCPUs (Intel Xeon).", "r²SCAN+rVV10 single point with band energies, 2 runs (7 atoms, 48 k-points, bands at 105 k-points): 10 s each on 16 vCPUs (Intel Xeon).", "r²SCAN+rVV10 single point with band energies, 3 runs (7 atoms, 48 k-points): from 7 s (bands at 14 k-points) to 9 s (bands at 19 k-points) on 4 vCPUs (AMD EPYC), summing to 23 s.", "r²SCAN+rVV10 single point with band energies, 2 runs (7 atoms, 48 k-points): 25 s (bands at 9 k-points) and 1.9 min (bands at 169 k-points) on 4 vCPUs (Intel Xeon).", "Together these used 53 vCPU-minutes."]}}